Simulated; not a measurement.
{"formula": "LaYMgAg", "space_group": "F-43m", "property": "Bader charges", "method": {"name": "r²SCAN, with Bader's analysis of the density", "program": "our DFT code", "known_error": "In our tests on over 100 crystals, our DFT code's and VASP's mean charges of an element differed by 0.01 e in the median, and by about 0.3 e at most, in perchlorates, where our DFT code's match a calculation with all the electrons."}, "notes": ["A Bader charge is not an oxidation state: in a salt it's usually smaller, and in an alloy it also counts how the atoms share the space.", "Our own script averages the atoms' charges, and gives any maximum of the density on a bond between two like atoms of a non-metal or metalloid to those atoms.", "Electrons between the atoms, as in an electride, count as an atom's unless the density has a maximum there."], "values": {"mean_charges_e": {"La": 0.99, "Y": 1.27, "Mg": -0.49, "Ag": -1.77}, "mean_basin_volumes_Å3": {"La": 27.8, "Y": 21.7, "Mg": 26.1, "Ag": 35.4}}, "structure": {"cell": {"a": 7.628}, "sites": [["La", "4a", 0, 0, 0], ["Y", "4b", 0.5, 0.5, 0.5], ["Mg", "4c", 0.25, 0.25, 0.25], ["Ag", "4d", 0.75, 0.75, 0.75]], "relaxed_in": "r²SCAN", "starting_structure": "a calculated one from the Alexandria database"}, "ground_state": {"method": "r²SCAN", "program": "our DFT code", "energy_above_hull_meV_per_atom": 94, "magnetic_order": "none"}, "run_times": {"this_property": ["Our DFT code, r²SCAN single point with Bader charges (4 atoms, 2,000 k-points): 18 s on 4 vCPUs (Intel Xeon)."]}}